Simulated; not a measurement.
{"series": "On fluorides and fluorinated surfaces, SOCl₂ hands one Cl to a metal atom, and leaves with one of the surface's halogen atoms", "what_changes": "the surface", "about": "These values are gathered from the members' own records, and the series may have further members that aren't given here. A pair of members is compared in the methods that have both. The methods disagree on it if two put it in opposite orders, each by more than any stated margin, and it's otherwise too close to tell if one is within that margin. Signs are counted likewise. A percentage is null where the mean size is within the margin. Agreement between methods doesn't show that they're right.", "quantities": [{"quantity": "the barrier from the lowest earlier minimum on the surface to the saddle, in eV", "methods_and_checks": [{"for": ["GaF₃(01-12) at its fivefold site", "HfF₄(100)", "InF₃(01-12)", "LaF₃(0001)", "LiF(100)", "MgF₂(110)", "ScF₃(100) at its fivefold site", "SnF₄(001)", "ZnF₂(110)", "amorphous AlOF", "amorphous HfF₄", "amorphous HfO₂ with 6.7 F per nm²", "fluorinated bixbyite In₂O₃(111), with 3.4 F per nm²", "fluorinated monoclinic HfO₂(-111), with 18.3 F per nm²", "fluorinated monoclinic ZrO₂(-111), with 18.0 F per nm²", "fluorinated wurtzite ZnO(10-10), with 11.9 F per nm²", "fluorinated β-Ga₂O₃(010), with 11.6 F per nm²", "α-AlF₃(01-12) at its fivefold site", "α-AlF₃(01-12) at its sixfold site", "α-AlF₃(01-12) with one added AlF₃ unit", "β-ZrF₄(-111)", "β-ZrF₄(100)", "β-ZrF₄(100) with one added ZrF₄ unit"], "about": "A model of a step in thermal atomic layer etching. Materials and reagents are varied systematically, so this pair needn't be a known or workable etch. A star marks what is bound to the surface. Each gas is the one written molecule, though some would condense or form dimers, as those of Al and Ga do strongly. Plane-wave PAW DFT on slabs in the DFT code, with no zero-point terms. A learned potential proposed the structures, r²SCAN+rVV10 converged them, and any other method is a single point on those. This sort missed our check against the temperatures at which chlorosilanes begin to exchange Cl for F on fluoride powders, which tests only an order. Over 14 cases, the path's highest point over the free reagent in r²SCAN+rVV10 put 16 of 22 like pairs (73%) in the measured order, where the mark was 75% and chance gives 50%. No other reagent or sort of surface was tested. Si(CH₃)₄, which doesn't react, lay above SiCl₄ on 5 of the 5 fluorides that have both values, where the mark was 5 of 6. No single step's measured barrier was found. RPBE has no dispersion term, so can put a state that dispersion binds, as it does a large adsorbed molecule, far too high. The methods' agreement is therefore also counted without it. A search with twice the effort and another seed led DFT to a highest saddle or a product over 0.1 eV lower in 8 of 28 repeated cases (by up to 1.19 eV), and to another sort of outcome in 3. On bare oxides alone, it found a lower one in 4 of 7. "}, {"for": ["amorphous SiO₂ with 4.1 F per nm²", "α-cristobalite SiO₂(101) with 4.9 F per nm²", "β-Si₃N₄(0001) with 6.0 F and 6.0 NH per nm²"], "about": "A model of a step in thermal atomic layer etching. Materials and reagents are varied systematically, so this pair needn't be a known or workable etch. A star marks what is bound to the surface. Each gas is the one written molecule, though some would condense or form dimers, as those of Al and Ga do strongly. Plane-wave PAW DFT on slabs in the DFT code, with no zero-point terms. A learned potential proposed the structures, r²SCAN+rVV10 converged them, and any other method is a single point on those. This sort missed our check against the temperatures at which chlorosilanes begin to exchange Cl for F on fluoride powders, which tests only an order. Over 14 cases, the path's highest point over the free reagent in r²SCAN+rVV10 put 16 of 22 like pairs (73%) in the measured order, where the mark was 75% and chance gives 50%. No other reagent or sort of surface was tested. Si(CH₃)₄, which doesn't react, lay above SiCl₄ on 5 of the 5 fluorides that have both values, where the mark was 5 of 6. No single step's measured barrier was found. RPBE has no dispersion term, so can put a state that dispersion binds, as it does a large adsorbed molecule, far too high. The methods' agreement is therefore also counted without it. A value “on a cluster” is a hybrid's on the slab, corrected to the named method on a cluster that is cut from it, and so isn't independent of that hybrid's. A search with twice the effort and another seed led DFT to a highest saddle or a product over 0.1 eV lower in 8 of 28 repeated cases (by up to 1.19 eV), and to another sort of outcome in 3. On bare oxides alone, it found a lower one in 4 of 7. "}], "members": [{"member": "GaF₃(01-12) at its fivefold site", "note": "F* + SOCl₂ → Cl* + SOFCl. S goes to a terminal F that isn't bonded to that Ga atom. In r²SCAN+rVV10 this path's own products lie 0.3 eV above the saddle. Once the gas had left, the ligand moved to another atom. Its own record lists a doubt. It counts from the gas bound at another site.", "r²SCAN+rVV10": 0.9, "HSE06-D3(BJ)": 1.08, "rev-vdW-DF2": 0.79, "RPBE": 0.89, "ωB97M-V": 1.0}, {"member": "HfF₄(100)", "note": "F* + SOCl₂ → Cl* + SOFCl. S goes to a terminal F of the same Hf atom. In r²SCAN+rVV10 this path's own products lie 0.2 eV above the saddle. No path was converged up to one of its minima, so a higher saddle may lie there. In r²SCAN+rVV10 another proposed path, which wasn't followed, has a saddle 0.2 eV lower. Its own record lists a doubt.", "r²SCAN+rVV10": 1.22, "HSE06-D3(BJ)": 1.33, "rev-vdW-DF2": 1.06, "RPBE": 0.88, "ωB97M-V": 1.29}, {"member": "InF₃(01-12)", "note": "F* + SOCl₂ → Cl* + SOFCl. S goes to a bridging F of the same In atom. Its own record lists a doubt. It counts from the gas bound at another site.", "HSE06-D3(BJ)": 0.67, "rev-vdW-DF2": 0.37, "RPBE": 0.4, "ωB97M-V": 0.74}, {"member": "LaF₃(0001)", "note": "F* + SOCl₂ → Cl* + SOFCl. S goes to a bridging F of the same La atom. A learned potential found a lower route with no saddle. In r²SCAN+rVV10 another proposed path, which wasn't followed, has a saddle 1.4 eV lower. Its own record lists a doubt.", "r²SCAN+rVV10": 1.64, "HSE06-D3(BJ)": 1.74, "rev-vdW-DF2": 1.54, "RPBE": 1.59, "ωB97M-V": 1.73}, {"member": "LiF(100)", "note": "F* + SOCl₂ → Cl* + SOFCl. S goes to a bridging F of the same Li atom. A learned potential found a lower route with no saddle. Its own record lists a doubt.", "r²SCAN+rVV10": 1.16, "HSE06-D3(BJ)": 1.19, "rev-vdW-DF2": 1.13, "RPBE": 1.1, "ωB97M-V": 1.34}, {"member": "MgF₂(110)", "note": "F* + SOCl₂ → Cl* + SOFCl. S goes to a bridging F that isn't bonded to that Mg atom. In r²SCAN+rVV10 this path's own products lie 1.1 eV above the saddle. In r²SCAN+rVV10 another proposed path, which wasn't followed, has a saddle 0.7 eV lower. Its own record lists a doubt.", "r²SCAN+rVV10": 1.18, "HSE06-D3(BJ)": 1.25, "rev-vdW-DF2": 1.07, "RPBE": 1.08, "ωB97M-V": 1.19}, {"member": "ScF₃(100) at its fivefold site", "note": "F* + SOCl₂ → Cl* + SOFCl. S goes to a terminal F that isn't bonded to that Sc atom. In r²SCAN+rVV10 this path's own products lie 0.3 eV above the saddle.", "r²SCAN+rVV10": 0.82, "HSE06-D3(BJ)": 1.05, "rev-vdW-DF2": 0.8, "RPBE": 1.09, "ωB97M-V": 1.03}, {"member": "SnF₄(001)", "note": "F* + SOCl₂ → Cl* + SOFCl. S goes to a terminal F of the same Sn atom. No path was found."}, {"member": "ZnF₂(110)", "note": "F* + SOCl₂ → Cl* + SOFCl. S goes to a bridging F that isn't bonded to that Zn atom. In r²SCAN+rVV10 this path's own products lie 0.1 eV above the saddle. Its own record lists a doubt. ", "r²SCAN+rVV10": 0.86, "HSE06-D3(BJ)": 0.84, "rev-vdW-DF2": 0.71, "RPBE": 0.45, "ωB97M-V": 0.84}, {"member": "amorphous AlOF", "note": "No reliable value was found."}, {"member": "amorphous HfF₄", "note": "F* + SOCl₂ → Cl* + SOFCl. S goes to a terminal F of the same Hf atom. In r²SCAN+rVV10 this path's own products lie 0.3 eV above the saddle. Its own record lists a doubt. It counts from the gas bound at another site.", "r²SCAN+rVV10": 0.74, "HSE06-D3(BJ)": 1.0, "rev-vdW-DF2": 0.77, "RPBE": 1.19, "ωB97M-V": 0.83}, {"member": "amorphous HfO₂ with 6.7 F per nm²", "note": "F* + SOCl₂ → Cl* + SOFCl. S goes to a terminal F of the same Hf atom. No path was converged up to one of its minima, so a higher saddle may lie there. The whole face can rebuild to a lower form. Its starting surface lies 0.2 eV above its lowest form. Its own record lists a doubt. It counts from the gas bound at another site.", "r²SCAN+rVV10": 1.26, "HSE06-D3(BJ)": 1.59, "rev-vdW-DF2": 1.11, "RPBE": 0.8}, {"member": "amorphous SiO₂ with 4.1 F per nm²", "note": "F* + SOCl₂ → Cl* + SOFCl. S goes to a terminal F of the same Si atom. It's on the prepared surface, which can rebuild to a lower form. Its own record lists a doubt.", "r²SCAN+rVV10": 2.3, "CCSD(T) on a cluster": 2.67, "HSE06-D3(BJ)": 2.55, "rev-vdW-DF2": 2.17, "RPBE": 2.17, "ωB97M-V": 2.44}, {"member": "fluorinated bixbyite In₂O₃(111), with 3.4 F per nm²", "note": "F* + SOCl₂ → Cl* + SOFCl. S goes to a bridging F that isn't bonded to that In atom. In r²SCAN+rVV10 this path's own products lie 0.7 eV above the saddle. No path was converged up to one of its minima, so a higher saddle may lie there. Its path ends far above the lowest product."}, {"member": "fluorinated monoclinic HfO₂(-111), with 18.3 F per nm²", "note": "F* + SOCl₂ → Cl* + SOFCl. S goes to a bridging F that isn't bonded to that Hf atom. The path starts after a move of one of the surface's F, whose barrier is unknown. In r²SCAN+rVV10 this path's own products lie 0.2 eV above the saddle. No path was converged up to one of its minima, so a higher saddle may lie there. It's on the prepared surface, which can rebuild to a lower form. Its own record lists a doubt. It counts from the gas bound at another site.", "r²SCAN+rVV10": 0.96, "HSE06-D3(BJ)": 0.98, "rev-vdW-DF2": 0.72, "RPBE": 0.51, "ωB97M-V": 1.07}, {"member": "fluorinated monoclinic ZrO₂(-111), with 18.0 F per nm²", "note": "F* + SOCl₂ → Cl* + SOFCl. S goes to a terminal F that isn't bonded to that Zr atom. In r²SCAN+rVV10 this path's own products lie 0.2 eV above the saddle. Once the gas had left, the ligand moved to another atom. It's on the prepared surface, which can rebuild to a lower form. Its path's highest saddle is another motion's."}, {"member": "fluorinated wurtzite ZnO(10-10), with 11.9 F per nm²", "note": "F* + SOCl₂ → Cl* + SOFCl. S goes to a bridging F that isn't bonded to that Zn atom. In r²SCAN+rVV10 this path's own products lie 0.2 eV above the saddle. It's on the prepared surface, which can rebuild to a lower form. Its own record lists a doubt.", "r²SCAN+rVV10": 0.61, "HSE06-D3(BJ)": 0.86, "rev-vdW-DF2": 0.61, "RPBE": 0.98, "ωB97M-V": 0.75}, {"member": "fluorinated β-Ga₂O₃(010), with 11.6 F per nm²", "note": "F* + SOCl₂ → Cl* + SOFCl. S goes to a bridging F that isn't bonded to that Ga atom. It's on the prepared surface, which can rebuild to a lower form. No saddle was found on its path, and the barrier is unknown."}, {"member": "α-AlF₃(01-12) at its fivefold site", "note": "F* + SOCl₂ → Cl* + SOFCl. S goes to a terminal F that isn't bonded to that Al atom. In r²SCAN+rVV10 this path's own products lie 0.2 eV above the saddle. No path was converged up to one of its minima, so a higher saddle may lie there. In r²SCAN+rVV10 another proposed path, which wasn't followed, has a saddle 0.6 eV lower. Once the gas had left, the ligand moved to another atom. Its own record lists a doubt. It counts from the gas bound at another site.", "r²SCAN+rVV10": 1.58, "HSE06-D3(BJ)": 1.75, "rev-vdW-DF2": 1.44, "RPBE": 1.42}, {"member": "α-AlF₃(01-12) at its sixfold site", "note": "F* + SOCl₂ → Cl* + SOFCl. S goes to a terminal F of the same Al atom. In r²SCAN+rVV10 this path's own products lie 0.8 eV above the saddle. Its path's highest saddle is another motion's."}, {"member": "α-AlF₃(01-12) with one added AlF₃ unit", "note": "F* + SOCl₂ → Cl* + SOFCl. S goes to a bridging F of the same Al atom. In r²SCAN+rVV10 another proposed path, which wasn't followed, has a saddle 0.9 eV lower. Its own record lists a doubt. It counts from the gas bound at another site. ", "r²SCAN+rVV10": 2.7, "HSE06-D3(BJ)": 2.77, "rev-vdW-DF2": 2.52, "RPBE": 2.46, "ωB97M-V": 2.65}, {"member": "α-cristobalite SiO₂(101) with 4.9 F per nm²", "note": "F* + SOCl₂ → Cl* + SOFCl. S goes to a terminal F of the same Si atom.", "r²SCAN+rVV10": 2.36, "CCSD(T) on a cluster": 2.58, "HSE06-D3(BJ)": 2.54, "rev-vdW-DF2": 2.24, "RPBE": 2.52, "ωB97M-V": 2.39}, {"member": "β-Si₃N₄(0001) with 6.0 F and 6.0 NH per nm²", "note": "F* + SOCl₂ → Cl* + SOFCl. S goes to a terminal F of the same Si atom. In r²SCAN+rVV10 another proposed path, which wasn't followed, has a saddle 1.3 eV lower. Its own record lists a doubt.", "r²SCAN+rVV10": 2.77, "CCSD(T) on a cluster": 3.08, "HSE06-D3(BJ)": 2.87, "rev-vdW-DF2": 2.61, "RPBE": 3.03, "ωB97M-V": 2.86}, {"member": "β-ZrF₄(-111)", "note": "F* + SOCl₂ → Cl* + SOFCl. S goes to a terminal F that isn't bonded to that Zr atom. Its own record lists a doubt. It counts from the gas bound at another site.", "r²SCAN+rVV10": 1.42, "HSE06-D3(BJ)": 1.59, "rev-vdW-DF2": 1.31, "RPBE": 1.06, "ωB97M-V": 1.55}, {"member": "β-ZrF₄(100)", "note": "F* + SOCl₂ → Cl* + SOFCl. S goes to a terminal F of the same Zr atom. No path was converged up to one of its minima, so a higher saddle may lie there. In r²SCAN+rVV10 another proposed path, which the kept run didn't follow, has a saddle 0.4 eV lower. Its own record lists a doubt. ", "r²SCAN+rVV10": 1.21, "HSE06-D3(BJ)": 1.35, "rev-vdW-DF2": 1.0, "RPBE": 0.78, "ωB97M-V": 1.4}, {"member": "β-ZrF₄(100) with one added ZrF₄ unit", "note": "No reliable value was found."}]}, {"quantity": "the largest rise on the whole way from the reactants to the products, any desorption included, in eV", "methods_and_checks": [{"for": ["GaF₃(01-12) at its fivefold site", "HfF₄(100)", "InF₃(01-12)", "LaF₃(0001)", "LiF(100)", "MgF₂(110)", "ScF₃(100) at its fivefold site", "SnF₄(001)", "ZnF₂(110)", "amorphous AlOF", "amorphous HfF₄", "amorphous HfO₂ with 6.7 F per nm²", "fluorinated bixbyite In₂O₃(111), with 3.4 F per nm²", "fluorinated monoclinic HfO₂(-111), with 18.3 F per nm²", "fluorinated monoclinic ZrO₂(-111), with 18.0 F per nm²", "fluorinated wurtzite ZnO(10-10), with 11.9 F per nm²", "fluorinated β-Ga₂O₃(010), with 11.6 F per nm²", "α-AlF₃(01-12) at its fivefold site", "α-AlF₃(01-12) at its sixfold site", "α-AlF₃(01-12) with one added AlF₃ unit", "β-ZrF₄(-111)", "β-ZrF₄(100)", "β-ZrF₄(100) with one added ZrF₄ unit"], "about": "A model of a step in thermal atomic layer etching. Materials and reagents are varied systematically, so this pair needn't be a known or workable etch. A star marks what is bound to the surface. Each gas is the one written molecule, though some would condense or form dimers, as those of Al and Ga do strongly. Plane-wave PAW DFT on slabs in the DFT code, with no zero-point terms. A learned potential proposed the structures, r²SCAN+rVV10 converged them, and any other method is a single point on those. This sort missed our check against the temperatures at which chlorosilanes begin to exchange Cl for F on fluoride powders, which tests only an order. Over 14 cases, the path's highest point over the free reagent in r²SCAN+rVV10 put 16 of 22 like pairs (73%) in the measured order, where the mark was 75% and chance gives 50%. No other reagent or sort of surface was tested. Si(CH₃)₄, which doesn't react, lay above SiCl₄ on 5 of the 5 fluorides that have both values, where the mark was 5 of 6. No single step's measured barrier was found. RPBE has no dispersion term, so can put a state that dispersion binds, as it does a large adsorbed molecule, far too high. The methods' agreement is therefore also counted without it. A search with twice the effort and another seed led DFT to a highest saddle or a product over 0.1 eV lower in 8 of 28 repeated cases (by up to 1.19 eV), and to another sort of outcome in 3. On bare oxides alone, it found a lower one in 4 of 7. "}, {"for": ["amorphous SiO₂ with 4.1 F per nm²", "α-cristobalite SiO₂(101) with 4.9 F per nm²", "β-Si₃N₄(0001) with 6.0 F and 6.0 NH per nm²"], "about": "A model of a step in thermal atomic layer etching. Materials and reagents are varied systematically, so this pair needn't be a known or workable etch. A star marks what is bound to the surface. Each gas is the one written molecule, though some would condense or form dimers, as those of Al and Ga do strongly. Plane-wave PAW DFT on slabs in the DFT code, with no zero-point terms. A learned potential proposed the structures, r²SCAN+rVV10 converged them, and any other method is a single point on those. This sort missed our check against the temperatures at which chlorosilanes begin to exchange Cl for F on fluoride powders, which tests only an order. Over 14 cases, the path's highest point over the free reagent in r²SCAN+rVV10 put 16 of 22 like pairs (73%) in the measured order, where the mark was 75% and chance gives 50%. No other reagent or sort of surface was tested. Si(CH₃)₄, which doesn't react, lay above SiCl₄ on 5 of the 5 fluorides that have both values, where the mark was 5 of 6. No single step's measured barrier was found. RPBE has no dispersion term, so can put a state that dispersion binds, as it does a large adsorbed molecule, far too high. The methods' agreement is therefore also counted without it. A value “on a cluster” is a hybrid's on the slab, corrected to the named method on a cluster that is cut from it, and so isn't independent of that hybrid's. A search with twice the effort and another seed led DFT to a highest saddle or a product over 0.1 eV lower in 8 of 28 repeated cases (by up to 1.19 eV), and to another sort of outcome in 3. On bare oxides alone, it found a lower one in 4 of 7. "}], "members": [{"member": "GaF₃(01-12) at its fivefold site", "note": "F* + SOCl₂ → Cl* + SOFCl. S goes to a terminal F that isn't bonded to that Ga atom. In r²SCAN+rVV10 this path's own products lie 0.3 eV above the saddle. Once the gas had left, the ligand moved to another atom. In r²SCAN+rVV10 it is the leaving molecule's desorption (with any later settling of the surface), after the exchange, from the most strongly bound state that a separate search found, into which no path was calculated. Along the path alone it's 1.16 eV. Its own record lists a doubt.", "r²SCAN+rVV10": 1.34, "HSE06-D3(BJ)": 1.19, "rev-vdW-DF2": 1.01, "RPBE": 0.89, "ωB97M-V": 1.36}, {"member": "HfF₄(100)", "note": "F* + SOCl₂ → Cl* + SOFCl. S goes to a terminal F of the same Hf atom. In r²SCAN+rVV10 this path's own products lie 0.2 eV above the saddle. No path was converged up to one of its minima, so a higher saddle may lie there. In r²SCAN+rVV10 another proposed path, which wasn't followed, has a saddle 0.2 eV lower. Its own record lists a doubt.", "r²SCAN+rVV10": 1.38, "HSE06-D3(BJ)": 1.33, "rev-vdW-DF2": 1.13, "RPBE": 1.12, "ωB97M-V": 1.4}, {"member": "InF₃(01-12)", "note": "F* + SOCl₂ → Cl* + SOFCl. S goes to a bridging F of the same In atom. Its own record lists a doubt. It counts from the gas bound at another site. ", "HSE06-D3(BJ)": 0.67, "rev-vdW-DF2": 0.37, "RPBE": 0.64, "ωB97M-V": 0.74}, {"member": "LaF₃(0001)", "note": "F* + SOCl₂ → Cl* + SOFCl. S goes to a bridging F of the same La atom. A learned potential found a lower route with no saddle. In r²SCAN+rVV10 another proposed path, which wasn't followed, has a saddle 1.4 eV lower. Its own record lists a doubt.", "r²SCAN+rVV10": 1.64, "HSE06-D3(BJ)": 1.74, "rev-vdW-DF2": 1.54, "RPBE": 1.72, "ωB97M-V": 1.73}, {"member": "LiF(100)", "note": "F* + SOCl₂ → Cl* + SOFCl. S goes to a bridging F of the same Li atom. A learned potential found a lower route with no saddle. Its own record lists a doubt.", "r²SCAN+rVV10": 1.16, "HSE06-D3(BJ)": 1.19, "rev-vdW-DF2": 1.13, "RPBE": 1.31, "ωB97M-V": 1.34}, {"member": "MgF₂(110)", "note": "F* + SOCl₂ → Cl* + SOFCl. S goes to a bridging F that isn't bonded to that Mg atom. In r²SCAN+rVV10 this path's own products lie 1.1 eV above the saddle. In r²SCAN+rVV10 another proposed path, which wasn't followed, has a saddle 0.7 eV lower. Its path ends far above the lowest product."}, {"member": "ScF₃(100) at its fivefold site", "note": "F* + SOCl₂ → Cl* + SOFCl. S goes to a terminal F that isn't bonded to that Sc atom. In r²SCAN+rVV10 this path's own products lie 0.3 eV above the saddle.", "r²SCAN+rVV10": 1.16, "HSE06-D3(BJ)": 1.22, "rev-vdW-DF2": 1.12, "RPBE": 1.09, "ωB97M-V": 1.13}, {"member": "SnF₄(001)", "note": "F* + SOCl₂ → Cl* + SOFCl. S goes to a terminal F of the same Sn atom. No path was found."}, {"member": "ZnF₂(110)", "note": "F* + SOCl₂ → Cl* + SOFCl. S goes to a bridging F that isn't bonded to that Zn atom. In r²SCAN+rVV10 this path's own products lie 0.1 eV above the saddle. In r²SCAN+rVV10 it is the leaving molecule's desorption (with any later settling of the surface), after the exchange, from the most strongly bound state that a separate search found, into which no path was calculated. Along the path alone it's 0.99 eV. Its own record lists a doubt. ", "r²SCAN+rVV10": 1.12, "HSE06-D3(BJ)": 0.91, "rev-vdW-DF2": 0.82, "RPBE": 0.66, "ωB97M-V": 1.05}, {"member": "amorphous AlOF", "note": "No reliable value was found."}, {"member": "amorphous HfF₄", "note": "F* + SOCl₂ → Cl* + SOFCl. S goes to a terminal F of the same Hf atom. In r²SCAN+rVV10 this path's own products lie 0.3 eV above the saddle. Its own record lists a doubt. It counts from the gas bound at another site.", "r²SCAN+rVV10": 1.08, "HSE06-D3(BJ)": 1.08, "rev-vdW-DF2": 1.01, "RPBE": 1.19, "ωB97M-V": 1.08}, {"member": "amorphous HfO₂ with 6.7 F per nm²", "note": "F* + SOCl₂ → Cl* + SOFCl. S goes to a terminal F of the same Hf atom. No path was converged up to one of its minima, so a higher saddle may lie there. The whole face can rebuild to a lower form. Its starting surface lies 0.2 eV above its lowest form. Its own record lists a doubt. It counts from the gas bound at another site.", "r²SCAN+rVV10": 1.26, "HSE06-D3(BJ)": 1.59, "rev-vdW-DF2": 1.11, "RPBE": 1.04}, {"member": "amorphous SiO₂ with 4.1 F per nm²", "note": "F* + SOCl₂ → Cl* + SOFCl. S goes to a terminal F of the same Si atom. It's on the prepared surface, which can rebuild to a lower form. Its own record lists a doubt.", "r²SCAN+rVV10": 2.3, "CCSD(T) on a cluster": 2.67, "HSE06-D3(BJ)": 2.55, "rev-vdW-DF2": 2.17, "RPBE": 2.49, "ωB97M-V": 2.44}, {"member": "fluorinated bixbyite In₂O₃(111), with 3.4 F per nm²", "note": "F* + SOCl₂ → Cl* + SOFCl. S goes to a bridging F that isn't bonded to that In atom. In r²SCAN+rVV10 this path's own products lie 0.7 eV above the saddle. No path was converged up to one of its minima, so a higher saddle may lie there. Its path ends far above the lowest product."}, {"member": "fluorinated monoclinic HfO₂(-111), with 18.3 F per nm²", "note": "F* + SOCl₂ → Cl* + SOFCl. S goes to a bridging F that isn't bonded to that Hf atom. The path starts after a move of one of the surface's F, whose barrier is unknown. In r²SCAN+rVV10 this path's own products lie 0.2 eV above the saddle. No path was converged up to one of its minima, so a higher saddle may lie there. It's on the prepared surface, which can rebuild to a lower form. Its own record lists a doubt. It counts from the gas bound at another site.", "r²SCAN+rVV10": 1.12, "HSE06-D3(BJ)": 1.08, "rev-vdW-DF2": 0.93, "RPBE": 0.95, "ωB97M-V": 1.11}, {"member": "fluorinated monoclinic ZrO₂(-111), with 18.0 F per nm²", "note": "F* + SOCl₂ → Cl* + SOFCl. S goes to a terminal F that isn't bonded to that Zr atom. In r²SCAN+rVV10 this path's own products lie 0.2 eV above the saddle. Once the gas had left, the ligand moved to another atom. Only a part of the step has a saddle, so this path may rise further. It's on the prepared surface, which can rebuild to a lower form. Its own record lists a doubt. It counts from the gas bound at another site.", "r²SCAN+rVV10": 1.08, "HSE06-D3(BJ)": 1.07, "rev-vdW-DF2": 0.95, "RPBE": 1.28, "ωB97M-V": 1.08}, {"member": "fluorinated wurtzite ZnO(10-10), with 11.9 F per nm²", "note": "F* + SOCl₂ → Cl* + SOFCl. S goes to a bridging F that isn't bonded to that Zn atom. In r²SCAN+rVV10 this path's own products lie 0.2 eV above the saddle. It's on the prepared surface, which can rebuild to a lower form. Its path ends far above the lowest product."}, {"member": "fluorinated β-Ga₂O₃(010), with 11.6 F per nm²", "note": "F* + SOCl₂ → Cl* + SOFCl. S goes to a bridging F that isn't bonded to that Ga atom. It's on the prepared surface, which can rebuild to a lower form. No saddle was found on its path, and the barrier is unknown."}, {"member": "α-AlF₃(01-12) at its fivefold site", "note": "F* + SOCl₂ → Cl* + SOFCl. S goes to a terminal F that isn't bonded to that Al atom. In r²SCAN+rVV10 this path's own products lie 0.2 eV above the saddle. No path was converged up to one of its minima, so a higher saddle may lie there. In r²SCAN+rVV10 another proposed path, which wasn't followed, has a saddle 0.6 eV lower. Once the gas had left, the ligand moved to another atom. Its own record lists a doubt. It counts from the gas bound at another site.", "r²SCAN+rVV10": 1.81, "HSE06-D3(BJ)": 1.75, "rev-vdW-DF2": 1.61, "RPBE": 1.42}, {"member": "α-AlF₃(01-12) at its sixfold site", "note": "F* + SOCl₂ → Cl* + SOFCl. S goes to a terminal F of the same Al atom. In r²SCAN+rVV10 this path's own products lie 0.8 eV above the saddle. Its own record lists a doubt.", "r²SCAN+rVV10": 1.82, "HSE06-D3(BJ)": 1.7, "rev-vdW-DF2": 1.62, "RPBE": 1.02, "ωB97M-V": 1.76}, {"member": "α-AlF₃(01-12) with one added AlF₃ unit", "note": "F* + SOCl₂ → Cl* + SOFCl. S goes to a bridging F of the same Al atom. In r²SCAN+rVV10 another proposed path, which wasn't followed, has a saddle 0.9 eV lower. Its own record lists a doubt. It counts from the gas bound at another site.", "r²SCAN+rVV10": 2.7, "HSE06-D3(BJ)": 2.77, "rev-vdW-DF2": 2.52, "RPBE": 2.46, "ωB97M-V": 2.65}, {"member": "α-cristobalite SiO₂(101) with 4.9 F per nm²", "note": "F* + SOCl₂ → Cl* + SOFCl. S goes to a terminal F of the same Si atom.", "r²SCAN+rVV10": 2.36, "CCSD(T) on a cluster": 2.58, "HSE06-D3(BJ)": 2.54, "rev-vdW-DF2": 2.24, "RPBE": 2.76, "ωB97M-V": 2.39}, {"member": "β-Si₃N₄(0001) with 6.0 F and 6.0 NH per nm²", "note": "F* + SOCl₂ → Cl* + SOFCl. S goes to a terminal F of the same Si atom. In r²SCAN+rVV10 another proposed path, which wasn't followed, has a saddle 1.3 eV lower. Its own record lists a doubt.", "r²SCAN+rVV10": 2.77, "CCSD(T) on a cluster": 3.08, "HSE06-D3(BJ)": 2.87, "rev-vdW-DF2": 2.61, "RPBE": 3.26, "ωB97M-V": 2.86}, {"member": "β-ZrF₄(-111)", "note": "F* + SOCl₂ → Cl* + SOFCl. S goes to a terminal F that isn't bonded to that Zr atom. A rearrangement probably hides the desorption's cost, so it may be far too low. Its own record lists a doubt. It counts from the gas bound at another site.", "r²SCAN+rVV10": 1.42, "HSE06-D3(BJ)": 1.59, "rev-vdW-DF2": 1.34, "RPBE": 1.57, "ωB97M-V": 1.55}, {"member": "β-ZrF₄(100)", "note": "F* + SOCl₂ → Cl* + SOFCl. S goes to a terminal F of the same Zr atom. No path was converged up to one of its minima, so a higher saddle may lie there. In r²SCAN+rVV10 another proposed path, which the kept run didn't follow, has a saddle 0.4 eV lower. Its own record lists a doubt. ", "r²SCAN+rVV10": 1.29, "HSE06-D3(BJ)": 1.35, "rev-vdW-DF2": 1.06, "RPBE": 1.11, "ωB97M-V": 1.4}, {"member": "β-ZrF₄(100) with one added ZrF₄ unit", "note": "No reliable value was found."}]}, {"quantity": "the saddle's energy from the gas, in eV", "methods_and_checks": [{"for": ["GaF₃(01-12) at its fivefold site", "HfF₄(100)", "InF₃(01-12)", "LaF₃(0001)", "LiF(100)", "MgF₂(110)", "ScF₃(100) at its fivefold site", "SnF₄(001)", "ZnF₂(110)", "amorphous AlOF", "amorphous HfF₄", "amorphous HfO₂ with 6.7 F per nm²", "fluorinated bixbyite In₂O₃(111), with 3.4 F per nm²", "fluorinated monoclinic HfO₂(-111), with 18.3 F per nm²", "fluorinated monoclinic ZrO₂(-111), with 18.0 F per nm²", "fluorinated wurtzite ZnO(10-10), with 11.9 F per nm²", "fluorinated β-Ga₂O₃(010), with 11.6 F per nm²", "α-AlF₃(01-12) at its fivefold site", "α-AlF₃(01-12) at its sixfold site", "α-AlF₃(01-12) with one added AlF₃ unit", "β-ZrF₄(-111)", "β-ZrF₄(100)", "β-ZrF₄(100) with one added ZrF₄ unit"], "about": "A model of a step in thermal atomic layer etching. Materials and reagents are varied systematically, so this pair needn't be a known or workable etch. A star marks what is bound to the surface. Each gas is the one written molecule, though some would condense or form dimers, as those of Al and Ga do strongly. Plane-wave PAW DFT on slabs in the DFT code, with no zero-point terms. A learned potential proposed the structures, r²SCAN+rVV10 converged them, and any other method is a single point on those. This sort missed our check against the temperatures at which chlorosilanes begin to exchange Cl for F on fluoride powders, which tests only an order. Over 14 cases, the path's highest point over the free reagent in r²SCAN+rVV10 put 16 of 22 like pairs (73%) in the measured order, where the mark was 75% and chance gives 50%. No other reagent or sort of surface was tested. Si(CH₃)₄, which doesn't react, lay above SiCl₄ on 5 of the 5 fluorides that have both values, where the mark was 5 of 6. No single step's measured barrier was found. RPBE has no dispersion term, so can put a state that dispersion binds, as it does a large adsorbed molecule, far too high. The methods' agreement is therefore also counted without it. A search with twice the effort and another seed led DFT to a highest saddle or a product over 0.1 eV lower in 8 of 28 repeated cases (by up to 1.19 eV), and to another sort of outcome in 3. On bare oxides alone, it found a lower one in 4 of 7. "}, {"for": ["amorphous SiO₂ with 4.1 F per nm²", "α-cristobalite SiO₂(101) with 4.9 F per nm²", "β-Si₃N₄(0001) with 6.0 F and 6.0 NH per nm²"], "about": "A model of a step in thermal atomic layer etching. Materials and reagents are varied systematically, so this pair needn't be a known or workable etch. A star marks what is bound to the surface. Each gas is the one written molecule, though some would condense or form dimers, as those of Al and Ga do strongly. Plane-wave PAW DFT on slabs in the DFT code, with no zero-point terms. A learned potential proposed the structures, r²SCAN+rVV10 converged them, and any other method is a single point on those. This sort missed our check against the temperatures at which chlorosilanes begin to exchange Cl for F on fluoride powders, which tests only an order. Over 14 cases, the path's highest point over the free reagent in r²SCAN+rVV10 put 16 of 22 like pairs (73%) in the measured order, where the mark was 75% and chance gives 50%. No other reagent or sort of surface was tested. Si(CH₃)₄, which doesn't react, lay above SiCl₄ on 5 of the 5 fluorides that have both values, where the mark was 5 of 6. No single step's measured barrier was found. RPBE has no dispersion term, so can put a state that dispersion binds, as it does a large adsorbed molecule, far too high. The methods' agreement is therefore also counted without it. A value “on a cluster” is a hybrid's on the slab, corrected to the named method on a cluster that is cut from it, and so isn't independent of that hybrid's. A search with twice the effort and another seed led DFT to a highest saddle or a product over 0.1 eV lower in 8 of 28 repeated cases (by up to 1.19 eV), and to another sort of outcome in 3. On bare oxides alone, it found a lower one in 4 of 7. "}], "members": [{"member": "GaF₃(01-12) at its fivefold site", "note": "F* + SOCl₂ → Cl* + SOFCl. S goes to a terminal F that isn't bonded to that Ga atom. In r²SCAN+rVV10 this path's own products lie 0.3 eV above the saddle. Once the gas had left, the ligand moved to another atom. Its own record lists a doubt.", "HSE06-D3(BJ)": -0.23, "rev-vdW-DF2": -0.31, "RPBE": 0.75, "ωB97M-V": -0.49}, {"member": "HfF₄(100)", "note": "F* + SOCl₂ → Cl* + SOFCl. S goes to a terminal F of the same Hf atom. In r²SCAN+rVV10 this path's own products lie 0.2 eV above the saddle. No path was converged up to one of its minima, so a higher saddle may lie there. In r²SCAN+rVV10 another proposed path, which wasn't followed, has a saddle 0.2 eV lower. Its own record lists a doubt.", "r²SCAN+rVV10": 0.03, "HSE06-D3(BJ)": 0.21, "rev-vdW-DF2": 0.2, "RPBE": 1.12, "ωB97M-V": -0.04}, {"member": "InF₃(01-12)", "note": "F* + SOCl₂ → Cl* + SOFCl. S goes to a bridging F of the same In atom. Its own record lists a doubt.", "r²SCAN+rVV10": -0.11, "HSE06-D3(BJ)": 0.07, "rev-vdW-DF2": -0.12, "RPBE": 0.64, "ωB97M-V": 0.09}, {"member": "LaF₃(0001)", "note": "F* + SOCl₂ → Cl* + SOFCl. S goes to a bridging F of the same La atom. A learned potential found a lower route with no saddle. In r²SCAN+rVV10 another proposed path, which wasn't followed, has a saddle 1.4 eV lower. Its own record lists a doubt.", "r²SCAN+rVV10": 0.88, "HSE06-D3(BJ)": 0.95, "rev-vdW-DF2": 0.93, "RPBE": 1.72, "ωB97M-V": 0.93}, {"member": "LiF(100)", "note": "F* + SOCl₂ → Cl* + SOFCl. S goes to a bridging F of the same Li atom. A learned potential found a lower route with no saddle. Its own record lists a doubt.", "r²SCAN+rVV10": 0.72, "HSE06-D3(BJ)": 0.62, "rev-vdW-DF2": 0.81, "RPBE": 1.31, "ωB97M-V": 0.93}, {"member": "MgF₂(110)", "note": "F* + SOCl₂ → Cl* + SOFCl. S goes to a bridging F that isn't bonded to that Mg atom. In r²SCAN+rVV10 this path's own products lie 1.1 eV above the saddle. In r²SCAN+rVV10 another proposed path, which wasn't followed, has a saddle 0.7 eV lower. Its own record lists a doubt.", "r²SCAN+rVV10": 0.03, "HSE06-D3(BJ)": 0.15, "rev-vdW-DF2": 0.13, "ωB97M-V": 0.04}, {"member": "ScF₃(100) at its fivefold site", "note": "F* + SOCl₂ → Cl* + SOFCl. S goes to a terminal F that isn't bonded to that Sc atom. In r²SCAN+rVV10 this path's own products lie 0.3 eV above the saddle.", "r²SCAN+rVV10": -0.35, "HSE06-D3(BJ)": -0.14, "rev-vdW-DF2": -0.17, "RPBE": 0.75, "ωB97M-V": -0.27}, {"member": "SnF₄(001)", "note": "F* + SOCl₂ → Cl* + SOFCl. S goes to a terminal F of the same Sn atom. No path was found."}, {"member": "ZnF₂(110)", "note": "F* + SOCl₂ → Cl* + SOFCl. S goes to a bridging F that isn't bonded to that Zn atom. In r²SCAN+rVV10 this path's own products lie 0.1 eV above the saddle. Its own record lists a doubt. ", "r²SCAN+rVV10": -0.28, "HSE06-D3(BJ)": -0.06, "rev-vdW-DF2": -0.18, "RPBE": 0.66, "ωB97M-V": -0.13}, {"member": "amorphous AlOF", "note": "No reliable value was found."}, {"member": "amorphous HfF₄", "note": "F* + SOCl₂ → Cl* + SOFCl. S goes to a terminal F of the same Hf atom. In r²SCAN+rVV10 this path's own products lie 0.3 eV above the saddle. Its own record lists a doubt.", "r²SCAN+rVV10": -0.21, "HSE06-D3(BJ)": 0.01, "rev-vdW-DF2": 0.0, "RPBE": 1.11, "ωB97M-V": -0.23}, {"member": "amorphous HfO₂ with 6.7 F per nm²", "note": "F* + SOCl₂ → Cl* + SOFCl. S goes to a terminal F of the same Hf atom. No path was converged up to one of its minima, so a higher saddle may lie there. The whole face can rebuild to a lower form. Its starting surface lies 0.2 eV above its lowest form. Its own record lists a doubt.", "r²SCAN+rVV10": 0.32, "HSE06-D3(BJ)": 0.51, "rev-vdW-DF2": 0.38, "RPBE": 1.04}, {"member": "amorphous SiO₂ with 4.1 F per nm²", "note": "F* + SOCl₂ → Cl* + SOFCl. S goes to a terminal F of the same Si atom. It's on the prepared surface, which can rebuild to a lower form. Its own record lists a doubt.", "r²SCAN+rVV10": 1.82, "CCSD(T) on a cluster": 2.18, "HSE06-D3(BJ)": 1.99, "rev-vdW-DF2": 1.76, "RPBE": 2.49, "ωB97M-V": 1.95}, {"member": "fluorinated bixbyite In₂O₃(111), with 3.4 F per nm²", "note": "F* + SOCl₂ → Cl* + SOFCl. S goes to a bridging F that isn't bonded to that In atom. In r²SCAN+rVV10 this path's own products lie 0.7 eV above the saddle. No path was converged up to one of its minima, so a higher saddle may lie there. Its path ends far above the lowest product."}, {"member": "fluorinated monoclinic HfO₂(-111), with 18.3 F per nm²", "note": "F* + SOCl₂ → Cl* + SOFCl. S goes to a bridging F that isn't bonded to that Hf atom. The path starts after a move of one of the surface's F, whose barrier is unknown. In r²SCAN+rVV10 this path's own products lie 0.2 eV above the saddle. No path was converged up to one of its minima, so a higher saddle may lie there. It's on the prepared surface, which can rebuild to a lower form. Its own record lists a doubt.", "r²SCAN+rVV10": 0.24, "HSE06-D3(BJ)": 0.15, "rev-vdW-DF2": 0.24, "RPBE": 0.95, "ωB97M-V": 0.22}, {"member": "fluorinated monoclinic ZrO₂(-111), with 18.0 F per nm²", "note": "F* + SOCl₂ → Cl* + SOFCl. S goes to a terminal F that isn't bonded to that Zr atom. In r²SCAN+rVV10 this path's own products lie 0.2 eV above the saddle. Once the gas had left, the ligand moved to another atom. It's on the prepared surface, which can rebuild to a lower form. Its path's highest saddle is another motion's."}, {"member": "fluorinated wurtzite ZnO(10-10), with 11.9 F per nm²", "note": "F* + SOCl₂ → Cl* + SOFCl. S goes to a bridging F that isn't bonded to that Zn atom. In r²SCAN+rVV10 this path's own products lie 0.2 eV above the saddle. It's on the prepared surface, which can rebuild to a lower form. Its own record lists a doubt.", "r²SCAN+rVV10": 0.0, "HSE06-D3(BJ)": 0.37, "rev-vdW-DF2": 0.29, "RPBE": 1.67, "ωB97M-V": 0.19}, {"member": "fluorinated β-Ga₂O₃(010), with 11.6 F per nm²", "note": "F* + SOCl₂ → Cl* + SOFCl. S goes to a bridging F that isn't bonded to that Ga atom. It's on the prepared surface, which can rebuild to a lower form. No saddle was found on its path, and the barrier is unknown."}, {"member": "α-AlF₃(01-12) at its fivefold site", "note": "F* + SOCl₂ → Cl* + SOFCl. S goes to a terminal F that isn't bonded to that Al atom. In r²SCAN+rVV10 this path's own products lie 0.2 eV above the saddle. No path was converged up to one of its minima, so a higher saddle may lie there. In r²SCAN+rVV10 another proposed path, which wasn't followed, has a saddle 0.6 eV lower. Once the gas had left, the ligand moved to another atom. Its own record lists a doubt.", "r²SCAN+rVV10": 0.07, "HSE06-D3(BJ)": 0.29, "rev-vdW-DF2": 0.19, "RPBE": 1.05}, {"member": "α-AlF₃(01-12) at its sixfold site", "note": "F* + SOCl₂ → Cl* + SOFCl. S goes to a terminal F of the same Al atom. In r²SCAN+rVV10 this path's own products lie 0.8 eV above the saddle. Its path's highest saddle is another motion's."}, {"member": "α-AlF₃(01-12) with one added AlF₃ unit", "note": "F* + SOCl₂ → Cl* + SOFCl. S goes to a bridging F of the same Al atom. In r²SCAN+rVV10 another proposed path, which wasn't followed, has a saddle 0.9 eV lower. Its own record lists a doubt. ", "r²SCAN+rVV10": 1.19, "HSE06-D3(BJ)": 1.31, "rev-vdW-DF2": 1.28, "RPBE": 2.14, "ωB97M-V": 1.05}, {"member": "α-cristobalite SiO₂(101) with 4.9 F per nm²", "note": "F* + SOCl₂ → Cl* + SOFCl. S goes to a terminal F of the same Si atom.", "r²SCAN+rVV10": 2.0, "CCSD(T) on a cluster": 2.24, "HSE06-D3(BJ)": 2.18, "rev-vdW-DF2": 1.95, "RPBE": 2.76, "ωB97M-V": 2.03}, {"member": "β-Si₃N₄(0001) with 6.0 F and 6.0 NH per nm²", "note": "F* + SOCl₂ → Cl* + SOFCl. S goes to a terminal F of the same Si atom. In r²SCAN+rVV10 another proposed path, which wasn't followed, has a saddle 1.3 eV lower. Its own record lists a doubt.", "r²SCAN+rVV10": 2.29, "CCSD(T) on a cluster": 2.57, "HSE06-D3(BJ)": 2.37, "rev-vdW-DF2": 2.23, "RPBE": 3.26, "ωB97M-V": 2.35}, {"member": "β-ZrF₄(-111)", "note": "F* + SOCl₂ → Cl* + SOFCl. S goes to a terminal F that isn't bonded to that Zr atom. Its own record lists a doubt.", "r²SCAN+rVV10": 0.7, "HSE06-D3(BJ)": 0.82, "rev-vdW-DF2": 0.81, "RPBE": 1.54, "ωB97M-V": 0.73}, {"member": "β-ZrF₄(100)", "note": "F* + SOCl₂ → Cl* + SOFCl. S goes to a terminal F of the same Zr atom. No path was converged up to one of its minima, so a higher saddle may lie there. In r²SCAN+rVV10 another proposed path, which the kept run didn't follow, has a saddle 0.4 eV lower. Its own record lists a doubt. ", "r²SCAN+rVV10": 0.12, "HSE06-D3(BJ)": 0.32, "rev-vdW-DF2": 0.23, "RPBE": 1.11, "ωB97M-V": 0.2}, {"member": "β-ZrF₄(100) with one added ZrF₄ unit", "note": "F* + SOCl₂ → Cl* + SOFCl. S goes to a terminal F of the same Zr atom. No path was converged up to one of its minima, so a higher saddle may lie there. Its starting surface lies 0.1 eV above its lowest form. Its own record lists a doubt.", "r²SCAN+rVV10": 0.27, "HSE06-D3(BJ)": 0.42, "rev-vdW-DF2": 0.36, "RPBE": 1.1, "ωB97M-V": 0.27}]}, {"quantity": "the adsorption energy, in eV", "methods_and_checks": [{"for": ["GaF₃(01-12) at its fivefold site", "HfF₄(100)", "InF₃(01-12)", "LaF₃(0001)", "LiF(100)", "MgF₂(110)", "ScF₃(100) at its fivefold site", "SnF₄(001)", "ZnF₂(110)", "amorphous AlOF", "amorphous HfF₄", "amorphous HfO₂ with 6.7 F per nm²", "fluorinated bixbyite In₂O₃(111), with 3.4 F per nm²", "fluorinated monoclinic HfO₂(-111), with 18.3 F per nm²", "fluorinated monoclinic ZrO₂(-111), with 18.0 F per nm²", "fluorinated wurtzite ZnO(10-10), with 11.9 F per nm²", "fluorinated β-Ga₂O₃(010), with 11.6 F per nm²", "α-AlF₃(01-12) at its fivefold site", "α-AlF₃(01-12) at its sixfold site", "α-AlF₃(01-12) with one added AlF₃ unit", "β-ZrF₄(-111)", "β-ZrF₄(100)", "β-ZrF₄(100) with one added ZrF₄ unit"], "about": "A model of a step in thermal atomic layer etching. Materials and reagents are varied systematically, so this pair needn't be a known or workable etch. A star marks what is bound to the surface. Each gas is the one written molecule, though some would condense or form dimers, as those of Al and Ga do strongly. Plane-wave PAW DFT on slabs in the DFT code, with no zero-point terms. A learned potential proposed the structures, r²SCAN+rVV10 converged them, and any other method is a single point on those. This sort missed our check against the temperatures at which chlorosilanes begin to exchange Cl for F on fluoride powders, which tests only an order. Over 14 cases, the path's highest point over the free reagent in r²SCAN+rVV10 put 16 of 22 like pairs (73%) in the measured order, where the mark was 75% and chance gives 50%. No other reagent or sort of surface was tested. Si(CH₃)₄, which doesn't react, lay above SiCl₄ on 5 of the 5 fluorides that have both values, where the mark was 5 of 6. No single step's measured barrier was found. RPBE has no dispersion term, so can put a state that dispersion binds, as it does a large adsorbed molecule, far too high. The methods' agreement is therefore also counted without it. A search with twice the effort and another seed led DFT to a highest saddle or a product over 0.1 eV lower in 8 of 28 repeated cases (by up to 1.19 eV), and to another sort of outcome in 3. On bare oxides alone, it found a lower one in 4 of 7. "}, {"for": ["amorphous SiO₂ with 4.1 F per nm²", "α-cristobalite SiO₂(101) with 4.9 F per nm²", "β-Si₃N₄(0001) with 6.0 F and 6.0 NH per nm²"], "about": "A model of a step in thermal atomic layer etching. Materials and reagents are varied systematically, so this pair needn't be a known or workable etch. A star marks what is bound to the surface. Each gas is the one written molecule, though some would condense or form dimers, as those of Al and Ga do strongly. Plane-wave PAW DFT on slabs in the DFT code, with no zero-point terms. A learned potential proposed the structures, r²SCAN+rVV10 converged them, and any other method is a single point on those. This sort missed our check against the temperatures at which chlorosilanes begin to exchange Cl for F on fluoride powders, which tests only an order. Over 14 cases, the path's highest point over the free reagent in r²SCAN+rVV10 put 16 of 22 like pairs (73%) in the measured order, where the mark was 75% and chance gives 50%. No other reagent or sort of surface was tested. Si(CH₃)₄, which doesn't react, lay above SiCl₄ on 5 of the 5 fluorides that have both values, where the mark was 5 of 6. No single step's measured barrier was found. RPBE has no dispersion term, so can put a state that dispersion binds, as it does a large adsorbed molecule, far too high. The methods' agreement is therefore also counted without it. A value “on a cluster” is a hybrid's on the slab, corrected to the named method on a cluster that is cut from it, and so isn't independent of that hybrid's. A search with twice the effort and another seed led DFT to a highest saddle or a product over 0.1 eV lower in 8 of 28 repeated cases (by up to 1.19 eV), and to another sort of outcome in 3. On bare oxides alone, it found a lower one in 4 of 7. "}], "members": [{"member": "GaF₃(01-12) at its fivefold site", "note": "F* + SOCl₂ → Cl* + SOFCl. Once the gas had left, the ligand moved to another atom. Its own record lists a doubt.", "r²SCAN+rVV10": -1.42, "HSE06-D3(BJ)": -1.31, "rev-vdW-DF2": -1.1, "RPBE": -0.14, "ωB97M-V": -1.49}, {"member": "HfF₄(100)", "note": "F* + SOCl₂ → Cl* + SOFCl. Its own record lists a doubt.", "r²SCAN+rVV10": -1.2, "HSE06-D3(BJ)": -1.13, "rev-vdW-DF2": -0.86, "RPBE": 0.24, "ωB97M-V": -1.33}, {"member": "InF₃(01-12)", "note": "F* + SOCl₂ → Cl* + SOFCl. Its own record lists a doubt.", "r²SCAN+rVV10": -0.63, "HSE06-D3(BJ)": -0.6, "rev-vdW-DF2": -0.49, "RPBE": 0.24, "ωB97M-V": -0.65}, {"member": "LaF₃(0001)", "note": "F* + SOCl₂ → Cl* + SOFCl. Its own record lists a doubt.", "r²SCAN+rVV10": -0.76, "HSE06-D3(BJ)": -0.78, "rev-vdW-DF2": -0.61, "RPBE": 0.14, "ωB97M-V": -0.8}, {"member": "LiF(100)", "note": "F* + SOCl₂ → Cl* + SOFCl. Its own record lists a doubt.", "r²SCAN+rVV10": -0.44, "HSE06-D3(BJ)": -0.57, "rev-vdW-DF2": -0.32, "RPBE": 0.21, "ωB97M-V": -0.41}, {"member": "MgF₂(110)", "note": "F* + SOCl₂ → Cl* + SOFCl. Its own record lists a doubt.", "r²SCAN+rVV10": -1.15, "HSE06-D3(BJ)": -1.11, "rev-vdW-DF2": -0.93, "RPBE": -0.08, "ωB97M-V": -1.15}, {"member": "ScF₃(100) at its fivefold site", "note": "F* + SOCl₂ → Cl* + SOFCl.", "r²SCAN+rVV10": -1.17, "HSE06-D3(BJ)": -1.19, "rev-vdW-DF2": -0.97, "RPBE": -0.34, "ωB97M-V": -1.31}, {"member": "SnF₄(001)", "note": "F* + SOCl₂ → Cl* + SOFCl.", "HSE06-D3(BJ)": -0.47, "rev-vdW-DF2": -0.36, "RPBE": 0.25, "ωB97M-V": -0.54}, {"member": "ZnF₂(110)", "note": "F* + SOCl₂ → Cl* + SOFCl. Its own record lists a doubt.", "r²SCAN+rVV10": -1.14, "HSE06-D3(BJ)": -0.9, "rev-vdW-DF2": -0.89, "RPBE": 0.21, "ωB97M-V": -0.97}, {"member": "amorphous AlOF", "note": "F* + SOCl₂ → Cl* + SOFCl. Its starting surface lies 0.2 eV above its lowest form. Its own record lists a doubt.", "r²SCAN+rVV10": -1.28, "HSE06-D3(BJ)": -1.28, "rev-vdW-DF2": -1.16, "RPBE": -0.48}, {"member": "amorphous HfF₄", "note": "F* + SOCl₂ → Cl* + SOFCl. Its own record lists a doubt.", "r²SCAN+rVV10": -0.95, "rev-vdW-DF2": -0.78, "RPBE": -0.08, "ωB97M-V": -1.06}, {"member": "amorphous HfO₂ with 6.7 F per nm²", "note": "F* + SOCl₂ → Cl* + SOFCl. The whole face can rebuild to a lower form. Its starting surface lies 0.2 eV above its lowest form. Its own record lists a doubt.", "r²SCAN+rVV10": -0.94, "HSE06-D3(BJ)": -1.07, "rev-vdW-DF2": -0.73, "RPBE": 0.24}, {"member": "amorphous SiO₂ with 4.1 F per nm²", "note": "F* + SOCl₂ → Cl* + SOFCl. It's on the prepared surface, which can rebuild to a lower form. Its own record lists a doubt.", "r²SCAN+rVV10": -0.48, "CCSD(T) on a cluster": -0.49, "HSE06-D3(BJ)": -0.55, "rev-vdW-DF2": -0.41, "RPBE": 0.33, "ωB97M-V": -0.5}, {"member": "fluorinated bixbyite In₂O₃(111), with 3.4 F per nm²", "note": "F* + SOCl₂ → Cl* + SOFCl. Its own record lists a doubt.", "HSE06-D3(BJ)": -0.95, "rev-vdW-DF2": -0.72, "RPBE": 0.24, "ωB97M-V": -0.98}, {"member": "fluorinated monoclinic HfO₂(-111), with 18.3 F per nm²", "note": "F* + SOCl₂ → Cl* + SOFCl. It's on the prepared surface, which can rebuild to a lower form. Its own record lists a doubt.", "r²SCAN+rVV10": -0.72, "HSE06-D3(BJ)": -0.83, "rev-vdW-DF2": -0.48, "RPBE": 0.44, "ωB97M-V": -0.84}, {"member": "fluorinated monoclinic ZrO₂(-111), with 18.0 F per nm²", "note": "F* + SOCl₂ → Cl* + SOFCl. Once the gas had left, the ligand moved to another atom. It's on the prepared surface, which can rebuild to a lower form. Its own record lists a doubt.", "r²SCAN+rVV10": -0.71, "HSE06-D3(BJ)": -0.87, "rev-vdW-DF2": -0.53, "RPBE": 0.33, "ωB97M-V": -0.86}, {"member": "fluorinated wurtzite ZnO(10-10), with 11.9 F per nm²", "note": "F* + SOCl₂ → Cl* + SOFCl. It's on the prepared surface, which can rebuild to a lower form. Its own record lists a doubt.", "r²SCAN+rVV10": -0.61, "HSE06-D3(BJ)": -0.49, "rev-vdW-DF2": -0.32, "RPBE": 0.69, "ωB97M-V": -0.56}, {"member": "fluorinated β-Ga₂O₃(010), with 11.6 F per nm²", "note": "F* + SOCl₂ → Cl* + SOFCl. It's on the prepared surface, which can rebuild to a lower form.", "r²SCAN+rVV10": -1.12, "HSE06-D3(BJ)": -1.09, "rev-vdW-DF2": -0.84, "RPBE": 0.02, "ωB97M-V": -1.18}, {"member": "α-AlF₃(01-12) at its fivefold site", "note": "F* + SOCl₂ → Cl* + SOFCl. Once the gas had left, the ligand moved to another atom. Its own record lists a doubt.", "r²SCAN+rVV10": -1.51, "HSE06-D3(BJ)": -1.46, "rev-vdW-DF2": -1.25, "RPBE": -0.37}, {"member": "α-AlF₃(01-12) at its sixfold site", "note": "F* + SOCl₂ → Cl* + SOFCl. Its own record lists a doubt.", "r²SCAN+rVV10": -1.52, "HSE06-D3(BJ)": -1.47, "rev-vdW-DF2": -1.26, "RPBE": -0.41, "ωB97M-V": -1.61}, {"member": "α-AlF₃(01-12) with one added AlF₃ unit", "note": "F* + SOCl₂ → Cl* + SOFCl. Its own record lists a doubt.", "r²SCAN+rVV10": -1.51, "HSE06-D3(BJ)": -1.46, "rev-vdW-DF2": -1.24, "RPBE": -0.33, "ωB97M-V": -1.59}, {"member": "α-cristobalite SiO₂(101) with 4.9 F per nm²", "note": "F* + SOCl₂ → Cl* + SOFCl.", "r²SCAN+rVV10": -0.36, "CCSD(T) on a cluster": -0.34, "HSE06-D3(BJ)": -0.37, "rev-vdW-DF2": -0.28, "RPBE": 0.24, "ωB97M-V": -0.36}, {"member": "β-Si₃N₄(0001) with 6.0 F and 6.0 NH per nm²", "note": "F* + SOCl₂ → Cl* + SOFCl. Its own record lists a doubt.", "r²SCAN+rVV10": -0.48, "CCSD(T) on a cluster": -0.51, "HSE06-D3(BJ)": -0.51, "rev-vdW-DF2": -0.38, "RPBE": 0.23, "ωB97M-V": -0.51}, {"member": "β-ZrF₄(-111)", "note": "F* + SOCl₂ → Cl* + SOFCl. Its own record lists a doubt.", "r²SCAN+rVV10": -0.72, "HSE06-D3(BJ)": -0.77, "rev-vdW-DF2": -0.5, "RPBE": 0.48, "ωB97M-V": -0.83}, {"member": "β-ZrF₄(100)", "note": "F* + SOCl₂ → Cl* + SOFCl. Its own record lists a doubt.", "r²SCAN+rVV10": -1.08, "HSE06-D3(BJ)": -1.03, "rev-vdW-DF2": -0.77, "RPBE": 0.33, "ωB97M-V": -1.2}, {"member": "β-ZrF₄(100) with one added ZrF₄ unit", "note": "F* + SOCl₂ → Cl* + SOFCl. Its starting surface lies 0.1 eV above its lowest form. Its own record lists a doubt.", "r²SCAN+rVV10": -1.13, "HSE06-D3(BJ)": -1.08, "rev-vdW-DF2": -0.79, "RPBE": 0.35, "ωB97M-V": -1.24}]}, {"quantity": "the reaction energy, in eV", "methods_and_checks": [{"for": ["GaF₃(01-12) at its fivefold site", "HfF₄(100)", "InF₃(01-12)", "LaF₃(0001)", "LiF(100)", "MgF₂(110)", "ScF₃(100) at its fivefold site", "SnF₄(001)", "ZnF₂(110)", "amorphous AlOF", "amorphous HfF₄", "amorphous HfO₂ with 6.7 F per nm²", "fluorinated bixbyite In₂O₃(111), with 3.4 F per nm²", "fluorinated monoclinic HfO₂(-111), with 18.3 F per nm²", "fluorinated monoclinic ZrO₂(-111), with 18.0 F per nm²", "fluorinated wurtzite ZnO(10-10), with 11.9 F per nm²", "fluorinated β-Ga₂O₃(010), with 11.6 F per nm²", "α-AlF₃(01-12) at its fivefold site", "α-AlF₃(01-12) at its sixfold site", "α-AlF₃(01-12) with one added AlF₃ unit", "β-ZrF₄(-111)", "β-ZrF₄(100)", "β-ZrF₄(100) with one added ZrF₄ unit"], "about": "A model of a step in thermal atomic layer etching. Materials and reagents are varied systematically, so this pair needn't be a known or workable etch. A star marks what is bound to the surface. Each gas is the one written molecule, though some would condense or form dimers, as those of Al and Ga do strongly. Plane-wave PAW DFT on slabs in the DFT code, with no zero-point terms. A learned potential proposed the structures, r²SCAN+rVV10 converged them, and any other method is a single point on those. This sort missed our check against the temperatures at which chlorosilanes begin to exchange Cl for F on fluoride powders, which tests only an order. Over 14 cases, the path's highest point over the free reagent in r²SCAN+rVV10 put 16 of 22 like pairs (73%) in the measured order, where the mark was 75% and chance gives 50%. No other reagent or sort of surface was tested. Si(CH₃)₄, which doesn't react, lay above SiCl₄ on 5 of the 5 fluorides that have both values, where the mark was 5 of 6. No single step's measured barrier was found. RPBE has no dispersion term, so can put a state that dispersion binds, as it does a large adsorbed molecule, far too high. The methods' agreement is therefore also counted without it. A search with twice the effort and another seed led DFT to a highest saddle or a product over 0.1 eV lower in 8 of 28 repeated cases (by up to 1.19 eV), and to another sort of outcome in 3. On bare oxides alone, it found a lower one in 4 of 7. "}, {"for": ["amorphous SiO₂ with 4.1 F per nm²", "α-cristobalite SiO₂(101) with 4.9 F per nm²", "β-Si₃N₄(0001) with 6.0 F and 6.0 NH per nm²"], "about": "A model of a step in thermal atomic layer etching. Materials and reagents are varied systematically, so this pair needn't be a known or workable etch. A star marks what is bound to the surface. Each gas is the one written molecule, though some would condense or form dimers, as those of Al and Ga do strongly. Plane-wave PAW DFT on slabs in the DFT code, with no zero-point terms. A learned potential proposed the structures, r²SCAN+rVV10 converged them, and any other method is a single point on those. This sort missed our check against the temperatures at which chlorosilanes begin to exchange Cl for F on fluoride powders, which tests only an order. Over 14 cases, the path's highest point over the free reagent in r²SCAN+rVV10 put 16 of 22 like pairs (73%) in the measured order, where the mark was 75% and chance gives 50%. No other reagent or sort of surface was tested. Si(CH₃)₄, which doesn't react, lay above SiCl₄ on 5 of the 5 fluorides that have both values, where the mark was 5 of 6. No single step's measured barrier was found. RPBE has no dispersion term, so can put a state that dispersion binds, as it does a large adsorbed molecule, far too high. The methods' agreement is therefore also counted without it. A value “on a cluster” is a hybrid's on the slab, corrected to the named method on a cluster that is cut from it, and so isn't independent of that hybrid's. A search with twice the effort and another seed led DFT to a highest saddle or a product over 0.1 eV lower in 8 of 28 repeated cases (by up to 1.19 eV), and to another sort of outcome in 3. On bare oxides alone, it found a lower one in 4 of 7. "}], "members": [{"member": "GaF₃(01-12) at its fivefold site", "note": "F* + SOCl₂ → Cl* + SOFCl. Once the gas had left, the ligand moved to another atom. A first search with the ligand held on the reacting atom put it 0.2 eV higher in r²SCAN+rVV10. Its own record lists a doubt.", "r²SCAN+rVV10": -0.26, "HSE06-D3(BJ)": -0.33, "rev-vdW-DF2": -0.22, "RPBE": -0.11, "ωB97M-V": -0.42}, {"member": "HfF₄(100)", "note": "F* + SOCl₂ → Cl* + SOFCl. Its own record lists a doubt.", "r²SCAN+rVV10": 0.19, "HSE06-D3(BJ)": 0.13, "rev-vdW-DF2": 0.27, "RPBE": 0.37, "ωB97M-V": 0.07}, {"member": "InF₃(01-12)", "note": "F* + SOCl₂ → Cl* + SOFCl. Its own record lists a doubt.", "r²SCAN+rVV10": -0.37, "HSE06-D3(BJ)": -0.46, "rev-vdW-DF2": -0.33, "RPBE": -0.2, "ωB97M-V": -0.49}, {"member": "LaF₃(0001)", "note": "F* + SOCl₂ → Cl* + SOFCl. Its own record lists a doubt.", "r²SCAN+rVV10": -0.21, "HSE06-D3(BJ)": -0.32, "rev-vdW-DF2": -0.09, "RPBE": 0.07, "ωB97M-V": -0.38}, {"member": "LiF(100)", "note": "F* + SOCl₂ → Cl* + SOFCl. Its own record lists a doubt.", "r²SCAN+rVV10": 0.24, "HSE06-D3(BJ)": 0.08, "rev-vdW-DF2": 0.38, "RPBE": 0.46, "ωB97M-V": 0.1}, {"member": "MgF₂(110)", "note": "F* + SOCl₂ → Cl* + SOFCl. The surface after is in the lowest form that was found with the ligand on that atom, and not the path's own. Its own record lists a doubt. ", "r²SCAN+rVV10": 0.8, "rev-vdW-DF2": 0.92, "RPBE": 1.12, "HSE06-D3(BJ)": 0.7, "ωB97M-V": 0.66}, {"member": "ScF₃(100) at its fivefold site", "note": "F* + SOCl₂ → Cl* + SOFCl.", "r²SCAN+rVV10": -0.01, "HSE06-D3(BJ)": 0.02, "rev-vdW-DF2": 0.15, "RPBE": 0.34, "ωB97M-V": -0.17}, {"member": "SnF₄(001)", "note": "F* + SOCl₂ → Cl* + SOFCl.", "r²SCAN+rVV10": -0.35, "HSE06-D3(BJ)": -0.45, "rev-vdW-DF2": -0.31, "RPBE": -0.19}, {"member": "ZnF₂(110)", "note": "F* + SOCl₂ → Cl* + SOFCl. The surface after is in the lowest form that was found with the ligand on that atom, and not the path's own. Its own record lists a doubt.", "r²SCAN+rVV10": -0.31, "rev-vdW-DF2": -0.27, "RPBE": -0.07, "HSE06-D3(BJ)": -0.32, "ωB97M-V": -0.45}, {"member": "amorphous AlOF", "note": "F* + SOCl₂ → Cl* + SOFCl. The surfaces before and after are each in the lowest form that was found with the ligand on that atom, and not the path's own. In that form, 1 of the surface's own O has changed site. That state's energy includes this, on which the methods can differ much. Any moves count from a rebuilt surface, 0.21 eV below the prepared one in r²SCAN+rVV10, in which the Al atom has 4 F and 2 O as neighbours. An O and an F have also traded sites about 5 Å from that atom, which gives 0.05 eV of that gain. Its own record lists a doubt.", "r²SCAN+rVV10": 0.23, "rev-vdW-DF2": 0.34, "RPBE": 0.41, "HSE06-D3(BJ)": 0.16, "ωB97M-V": 0.12}, {"member": "amorphous HfF₄", "note": "F* + SOCl₂ → Cl* + SOFCl. Its own record lists a doubt.", "r²SCAN+rVV10": 0.13, "HSE06-D3(BJ)": 0.08, "rev-vdW-DF2": 0.23, "RPBE": 0.35, "ωB97M-V": 0.02}, {"member": "amorphous HfO₂ with 6.7 F per nm²", "note": "F* + SOCl₂ → Cl* + SOFCl. The whole face can rebuild to a lower form. The surfaces before and after are each in the lowest form that was found with the ligand on that atom, and not the path's own. Any moves count from a rebuilt surface, 0.21 eV below the prepared one in r²SCAN+rVV10, in which the Hf atom has 5 F and 1 O as neighbours. An O and an F beside that atom have traded sites. Its own record lists a doubt.", "r²SCAN+rVV10": 0.15, "rev-vdW-DF2": 0.2, "RPBE": 0.28, "HSE06-D3(BJ)": 0.02, "ωB97M-V": 0.02}, {"member": "amorphous SiO₂ with 4.1 F per nm²", "note": "F* + SOCl₂ → Cl* + SOFCl. It's on the prepared surface, which can rebuild to a lower form. Its own record lists a doubt.", "CCSD(T) on a cluster": 0.54, "HSE06-D3(BJ)": 0.45, "rev-vdW-DF2": 0.54, "RPBE": 0.53, "ωB97M-V": 0.39}, {"member": "fluorinated bixbyite In₂O₃(111), with 3.4 F per nm²", "note": "F* + SOCl₂ → Cl* + SOFCl. The surface after is in the lowest form that was found with the ligand on that atom, and not the path's own. Its own record lists a doubt. ", "r²SCAN+rVV10": -0.44, "rev-vdW-DF2": -0.35, "RPBE": -0.17, "HSE06-D3(BJ)": -0.59, "ωB97M-V": -0.59}, {"member": "fluorinated monoclinic HfO₂(-111), with 18.3 F per nm²", "note": "F* + SOCl₂ → Cl* + SOFCl. It's on the prepared surface, which can rebuild to a lower form. Its own record lists a doubt. ", "r²SCAN+rVV10": 0.4, "HSE06-D3(BJ)": 0.26, "rev-vdW-DF2": 0.44, "RPBE": 0.54, "ωB97M-V": 0.27}, {"member": "fluorinated monoclinic ZrO₂(-111), with 18.0 F per nm²", "note": "F* + SOCl₂ → Cl* + SOFCl. Once the gas had left, the ligand moved to another atom. It's on the prepared surface, which can rebuild to a lower form. Its own record lists a doubt.", "r²SCAN+rVV10": 0.37, "HSE06-D3(BJ)": 0.19, "rev-vdW-DF2": 0.42, "RPBE": 0.61, "ωB97M-V": 0.22}, {"member": "fluorinated wurtzite ZnO(10-10), with 11.9 F per nm²", "note": "F* + SOCl₂ → Cl* + SOFCl. It's on the prepared surface, which can rebuild to a lower form. The surface after is in the lowest form that was found with the ligand on that atom, and not the path's own. Its own record lists a doubt.", "r²SCAN+rVV10": -0.63, "rev-vdW-DF2": -0.53, "RPBE": -0.36, "HSE06-D3(BJ)": -0.72, "ωB97M-V": -0.73}, {"member": "fluorinated β-Ga₂O₃(010), with 11.6 F per nm²", "note": "F* + SOCl₂ → Cl* + SOFCl. It's on the prepared surface, which can rebuild to a lower form. The surface after is in the lowest form that was found with the ligand on that atom, and not the path's own.", "r²SCAN+rVV10": -0.44, "rev-vdW-DF2": -0.37, "RPBE": -0.21, "HSE06-D3(BJ)": -0.55, "ωB97M-V": -0.54}, {"member": "α-AlF₃(01-12) at its fivefold site", "note": "F* + SOCl₂ → Cl* + SOFCl. Once the gas had left, the ligand moved to another atom. A first search with the ligand held on the reacting atom put it 0.6 eV higher in r²SCAN+rVV10. Its own record lists a doubt.", "r²SCAN+rVV10": 0.3, "HSE06-D3(BJ)": 0.23, "rev-vdW-DF2": 0.36, "RPBE": 0.43}, {"member": "α-AlF₃(01-12) at its sixfold site", "note": "F* + SOCl₂ → Cl* + SOFCl. Its own record lists a doubt.", "r²SCAN+rVV10": 0.3, "HSE06-D3(BJ)": 0.23, "rev-vdW-DF2": 0.36, "RPBE": 0.43, "ωB97M-V": 0.15}, {"member": "α-AlF₃(01-12) with one added AlF₃ unit", "note": "F* + SOCl₂ → Cl* + SOFCl. The surface after is in the lowest form that was found with the ligand on that atom, and not the path's own. Its own record lists a doubt.", "r²SCAN+rVV10": 0.26, "rev-vdW-DF2": 0.33, "RPBE": 0.32, "HSE06-D3(BJ)": 0.21, "ωB97M-V": 0.13}, {"member": "α-cristobalite SiO₂(101) with 4.9 F per nm²", "note": "F* + SOCl₂ → Cl* + SOFCl.", "r²SCAN+rVV10": 0.48, "CCSD(T) on a cluster": 0.5, "HSE06-D3(BJ)": 0.4, "rev-vdW-DF2": 0.5, "RPBE": 0.53, "ωB97M-V": 0.34}, {"member": "β-Si₃N₄(0001) with 6.0 F and 6.0 NH per nm²", "note": "F* + SOCl₂ → Cl* + SOFCl. Its own record lists a doubt.", "r²SCAN+rVV10": 0.61, "CCSD(T) on a cluster": 0.58, "HSE06-D3(BJ)": 0.46, "rev-vdW-DF2": 0.6, "RPBE": 0.71, "ωB97M-V": 0.45}, {"member": "β-ZrF₄(-111)", "note": "F* + SOCl₂ → Cl* + SOFCl. The surface after is in the lowest form that was found with the ligand on that atom, and not the path's own. Its own record lists a doubt.", "r²SCAN+rVV10": 0.22, "rev-vdW-DF2": 0.31, "RPBE": 0.37, "HSE06-D3(BJ)": 0.18, "ωB97M-V": 0.14}, {"member": "β-ZrF₄(100)", "note": "F* + SOCl₂ → Cl* + SOFCl. Its own record lists a doubt.", "r²SCAN+rVV10": 0.2, "HSE06-D3(BJ)": 0.16, "rev-vdW-DF2": 0.29, "RPBE": 0.4, "ωB97M-V": 0.11}, {"member": "β-ZrF₄(100) with one added ZrF₄ unit", "note": "F* + SOCl₂ → Cl* + SOFCl. The surfaces before and after are each in the lowest form that was found with the ligand on that atom, and not the path's own. Any moves count from a rebuilt surface, 0.06 eV below the prepared one in r²SCAN+rVV10, in which the Zr atom has 6 F as neighbours. r²SCAN+rVV10 chose those forms, and in rev-vdW-DF2, RPBE and HSE06-D3(BJ) the path's own starting surface is lower, and in rev-vdW-DF2, RPBE and HSE06-D3(BJ) the path's own product is lower. Its own record lists a doubt.", "r²SCAN+rVV10": 0.2, "rev-vdW-DF2": 0.29, "RPBE": 0.34, "HSE06-D3(BJ)": 0.16, "ωB97M-V": 0.12}]}]}